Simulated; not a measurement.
{"formula": "AgBiSnSe3", "space_group": "P2_1/m", "property": "effective masses", "method": {"name": "r²SCAN+rVV10 without spin–orbit coupling or phonons, as the bare bands' conductivity masses, averaged over each edge's carriers at 300 K", "program": "The DFT code and BoltzTraP2 26.3.1", "known_error": "Without spin–orbit coupling, masses in compounds of Tl, Pb, Bi, Po or At can be far off, and in our tests on two lead chalcogenides were about four times the measured ones or more."}, "notes": ["A carrier's mass is the harmonic mean over directions.", "The distance to the next band is the least at one k-point, among the states within 0.1 eV of the edge.", "Spin–orbit coupling on its heavy atoms can change the masses markedly.", "Coordinates of k are in the reciprocal axes of the conventional cell.", "The remaining notes are on the crystal's structure and ground state.", "The ground state's two gaps alone don't show whether spin–orbit coupling has inverted the bands.", "r²SCAN+rVV10 puts Cu's and Ag's filled d levels too high, so such a compound's gap is typically 0.6 to 1.1 eV too narrow, and can close.", "With spin–orbit coupling a gap in r²SCAN+rVV10 is usually too narrow, unless the bands are inverted, so it needn't be nearer the real one than the gap without."], "structure": {"cell": {"a": 8.428, "b": 4.086, "c": 9.283, "beta": 100.88}, "sites": [["Ag", "2e", 0.0748, 0.25, 0.0917], ["Bi", "2e", 0.6856, 0.25, 0.6406], ["Sn", "2e", 0.2135, 0.25, 0.7761], ["Se", "2e", 0.0866, 0.25, 0.3781], ["Se", "2e", 0.5778, 0.25, 0.3339], ["Se", "2e", 0.7378, 0.25, 0.9915]], "relaxed_in": "r²SCAN+rVV10", "starting_structure": "a calculated one from the Alexandria database"}, "values": {"electron_mass_mₑ": 0.27, "electron_masses_by_direction_mₑ": {"at 3° from [10−1]": 0.18, "along b": 0.29, "at 2° from [101]": 0.48}, "electron_density_of_states_mass_mₑ": 0.95, "effective_density_of_conduction_states_at_300_K_per_cm3": 2.3e+19, "conduction_bottom_at": "near k = (0.22, 0.4, 0.35)", "distance_to_the_next_conduction_band_eV": 0.11, "hole_mass_mₑ": 0.46, "hole_masses_by_direction_mₑ": {"along b": 0.2, "at 18° from [10−1]": 0.9, "at 13° from [101]": 2.0}, "hole_density_of_states_mass_mₑ": 2.0, "effective_density_of_valence_states_at_300_K_per_cm3": 6.9e+19, "valence_top_at": "near k = (0.07, 0.07, −0.31)", "distance_to_the_next_valence_band_eV": 0.25}, "ground_state": {"method": "r²SCAN+rVV10", "program": "dft", "energy_above_hull_meV_per_atom": 74, "magnetic_order": "none"}, "run_times": {"this_property": ["r²SCAN+rVV10 single point with band energies, 6 runs (12 atoms, 36 k-points): from 10 s (bands at 56 k-points) to 29 s (bands at 320 k-points) on 16 vCPUs (AMD EPYC), summing to 1.9 min.", "r²SCAN+rVV10 single point with band energies (12 atoms, 36 k-points, bands at 1 k-point): 10 s on 4 vCPUs (AMD EPYC).", "BoltzTraP2, band interpolation and Boltzmann transport (12 atoms, 7 bands, 722 irreducible k-points): 28 s on 4 vCPUs (AMD EPYC).", "Together these used 32 vCPU-minutes."]}}